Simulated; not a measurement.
{"formula": "La2Y3Se4", "space_group": "Immm", "property": "orbital make-up of the electronic states", "method": {"name": "r²SCAN+rVV10, with Löwdin's projections of the states", "program": "our DFT code", "known_error": "In our tests on 61 crystals, our DFT code and VASP agreed within 0.05 eV on a centre and 1 point on a share nine times in ten, but another choice of orbitals often changes a share by 10 to 60% of itself, and typically moves a centre by 0.1 eV, or by 0.3 for an early metal's d and 0.7 for a metal's p."}, "notes": ["Our DFT code projects the states on free atoms' orbitals, made orthogonal by Löwdin's method, and our own script averages over energy, so counts and shares are approximate.", "A shell's centre is the mean energy of the middle 80% of its filled states, over all its element's atoms, and its marks are the means around their 10% and 90% points. Its count includes its share of the bonds, so a formally empty shell has one too.", "Energies are from the Fermi level, and states are counted down to −12 eV, or −17 for La 5d, Y 4d and Se 4p. A shell may have gaps between its marks, so its centre is a mean and needn't be a level. Weight in a distant band can pull a mark far out, and the centre too.", "Densities of states are of both spins, and are converged to about 5%, except beside narrow peaks and in dips. Those at the Fermi level are averaged over about 0.1 eV, so beside a steep edge they take in its tail.", "The rest of the states lies in shells that aren't named, such as most elements' outer s, or in no orbital, as between the atoms. Most metals' empty p shells aren't projected on, so their neighbours' counts and shares take in part of that weight.", "The d shells of La and Y are wide enough to take in part of the neighbours' states, so their weight in the filled states and at the Fermi level can be too high.", "The f shell of La is empty in the free atom, so its count is mixed in from other states, and its weight in the filled states and at the Fermi level depends much on the projection.", "These states are calculated without spin–orbit coupling, which would split Se 4p."], "caution": "The crystal's structure or ground state is in some doubt; see the notes after the results.", "structure": {"cell": {"a": 4.015, "b": 5.937, "c": 20.46}, "sites": [["La", "4i", 0, 0, 0.41], ["Y", "2a", 0, 0, 0], ["Y", "4i", 0, 0, 0.198], ["Se", "4j", 0.5, 0, 0.1005], ["Se", "4j", 0.5, 0, 0.298]], "relaxed_in": "r²SCAN+rVV10", "starting_structure": "a calculated one from the Alexandria database"}, "values": {"filled_shells": {"La 5d": {"electrons_per_atom": 2.2, "centre_eV": -2.23, "lower_mark_eV": null, "upper_mark_eV": -0.2}, "La 4f": {"electrons_per_atom": 0.2, "centre_eV": -2.03, "lower_mark_eV": -5.0, "upper_mark_eV": -0.1}, "Y 4d": {"electrons_per_atom": 2.1, "centre_eV": null, "lower_mark_eV": null, "upper_mark_eV": -0.3}, "Se 4p": {"electrons_per_atom": 4.5, "centre_eV": -4.85, "lower_mark_eV": -5.9, "upper_mark_eV": -4.0}}, "states_at_the_fermi_level_per_eV_per_atom": 0.58, "mean_states_per_eV_per_atom_in_ranges_from_the_fermi_level": {"−1.5 to 0 eV": 0.51, "−0.3 to 0 eV": 0.6, "0 to 0.3 eV": 0.6, "0 to 1.5 eV": 0.85}, "shares_at_the_fermi_level_percent": {"Y 4d": 43, "La 5d": 38, "Se 4p": 5, "La 4f": 5, "the rest": 8}, "states_at_the_fermi_level_per_eV_per_atom_of_its_element": {"La 5d": 0.99, "La 4f": 0.14, "Y 4d": 0.75, "Se 4p": 0.068}}, "ground_state": {"method": "r²SCAN+rVV10", "program": "our DFT code", "energy_above_hull_meV_per_atom": 96, "magnetic_order": "ferromagnetic", "kind_of_order_is_decided_in_this_method": false}, "notes_on_the_results": {"notes": ["Part of Y 4d lies far down, among the s bands, which pull its lower mark down to −9.6 eV, and can pull its centre too, which comes out at −3.24 eV, so neither is given as a value.", "Part of La 5d lies far down, among the s bands, which pull its lower mark down to −7.8 eV, so that isn't given as a value.", "Within 1.5 eV of the Fermi level the density of states, per eV and atom and averaged over about 0.1 eV, is highest (1.67) at the upper end of that range. Within 1.5 eV of the Fermi level it is lowest (0.15) at the lower end of that range.", "The remaining notes are on the crystal's structure and ground state.", "The magnetic order is undecided, since the lowest states are too close to rank with confidence. DFT often gives a metal weak moments that the real one lacks, so this one's may not be real."]}, "run_times": {"this_property": ["Our DFT code, r²SCAN+rVV10 single point with density of states (9 atoms, 9×9×9 k-mesh, 17×17×17 k-mesh for the density of states, spin-polarised): 4.0 min on 16 vCPUs (Intel Xeon)."]}}